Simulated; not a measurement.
{"formula": "CaBi2O4", "space_group": "C2/m", "property": "Seebeck coefficient against doping and temperature", "of": {"carriers": "electrons"}, "method": {"name": "Boltzmann equation at a constant relaxation time, on HSE06's bands with spin–orbit coupling, as our own script fitted them to its levels and r²SCAN's", "program": "The DFT code and BoltzTraP2 26.3.1", "known_error": "In our only tests with gaps over 1 eV in r²SCAN, on three oxides and TiCoSb, whose gaps reach 2.2 eV, it fell short of all 14 measured coefficients, typically by a third."}, "notes": ["BoltzTraP2 interpolated the bands from 359 k-points that symmetry leaves distinct, and misses further points near the edges by about 1 meV.", "Each mass is that of one parabolic band with as many electrons and the same conductivity or Seebeck coefficient.", "The values without an axis are for grains of all orientations side by side. In so low a symmetry the axes are the conductivity's principal ones, which are found anew at each doping and temperature.", "While one sign of carrier conducts, the coefficient depends on how the relaxation time changes with energy, and not on its length. The second set of values has scattering in proportion to the density of states, which in doped crystals missed measurements by more, nearly always falling short, and sometimes had the wrong sign.", "The highest power factor is sought among the dopings of 10¹⁷ to 10²¹ per cm³ that give the coefficient the carriers' own sign, and leave the Fermi level within 0.5 eV of the gap.", "Doping only moves the Fermi level in the static crystal's bands, which is crude at 10²¹ per cm³. Phonon drag and polarons are left out, and whether the crystal can be so doped or so heated isn't calculated."], "caution": "Some of these results are doubtful; see the notes after them.", "values": {"net_doping_per_cm3": [1e+18, 1e+19, 1e+20, 1e+21], "seebeck_coefficient_microvolt_per_K": {"300 K": [-428, -235, -81, null], "600 K": [-519, -322, -143, null], "900 K": [-572, -375, -188, null]}, "seebeck_coefficient_with_scattering_by_density_of_states_microvolt_per_K": {"300 K": [-378, -190, -54, null], "600 K": [-469, -274, -103, null], "900 K": [-521, -324, -141, null]}, "seebeck_coefficient_by_axis_microvolt_per_K": {"best conducting": {"300 K": [-427, -234, -81, null], "600 K": [-517, -321, -141, null], "900 K": [-569, -372, -184, null]}, "second": {"300 K": [-429, -236, -83, null], "600 K": [-521, -325, -146, null], "900 K": [-576, -379, -192, null]}, "third": {"300 K": [-427, -235, -81, null], "600 K": [-518, -322, -143, null], "900 K": [-572, -375, -188, null]}}, "conductivity_over_relaxation_time_1e18_per_ohm_m_s": {"300 K": [0.052, 0.52, 5.0, null], "600 K": [0.05, 0.5, 4.9, null], "900 K": [0.048, 0.48, 4.7, null]}, "conductivity_over_relaxation_time_by_axis_1e18_per_ohm_m_s": {"best conducting": {"300 K": [0.071, 0.71, 6.8, null], "600 K": [0.068, 0.68, 6.6, null], "900 K": [0.065, 0.65, 6.3, null]}, "second": {"300 K": [0.062, 0.62, 6.1, null], "600 K": [0.061, 0.61, 6.0, null], "900 K": [0.06, 0.6, 5.9, null]}, "third": {"300 K": [0.022, 0.22, 2.1, null], "600 K": [0.021, 0.21, 2.0, null], "900 K": [0.02, 0.2, 2.0, null]}}, "fermi_level_above_the_conduction_band_bottom_eV": {"300 K": [-0.06, 0.0, 0.12, null], "600 K": [-0.18, -0.06, 0.1, null], "900 K": [-0.32, -0.14, 0.07, null]}, "conductivity_mass_in_electron_masses": {"300 K": [0.54, 0.55, 0.57, null], "600 K": [0.56, 0.56, 0.58, null], "900 K": [0.58, 0.58, 0.6, null]}, "seebeck_mass_in_electron_masses": {"300 K": [0.6, 0.6, 0.61, null], "600 K": [0.61, 0.61, 0.62, null], "900 K": [0.62, 0.62, 0.62, null]}, "highest_power_factor_over_relaxation_time_1e10_W_per_m_K2_s": {"300 K": 3.6, "600 K": 10, "900 K": 18}, "doping_at_that_power_factor_per_cm3": {"300 K": 4e+19, "600 K": 1e+20, "900 K": 2e+20}, "seebeck_coefficient_at_that_power_factor_microvolt_per_K": {"300 K": -131, "600 K": -133, "900 K": -137}, "gap_of_these_bands_eV": 2.84}, "structure": {"cell": {"a": 11.241, "b": 3.519, "c": 6.653, "beta": 112.82}, "sites": [["Ca", "2a", 0, 0, 0], ["Bi", "4i", 0.2131, 0, 0.7294], ["O", "4i", 0.1831, 0, 0.3236], ["O", "4i", 0.368, 0, 0.0434]], "relaxed_in": "r²SCAN", "starting_structure": "a calculated one from the Alexandria database"}, "ground_state": {"method": "r²SCAN", "program": "dft", "energy_above_hull_meV_per_atom": 27, "magnetic_order": "none"}, "notes_on_the_results": {"notes": ["The bands are r²SCAN's, corrected by a fit to HSE06's own levels at 65 k-points. Near the edges the fit misses a point that is left out of it by about 3 meV, on average.", "The bands have a gap of 2.84 eV, against a gap of 2.17 eV in r²SCAN with spin–orbit coupling.", "Within 0.3 eV of their bottom, the conduction bands have minima at the zone-boundary point k = (1, 0, 0) (one valley). Here k is in the reciprocal axes of the conventional cell. Valleys with a barrier of under 15 meV between them count as one.", "A null Seebeck coefficient at one doping is where the Fermi level would lie over 0.5 eV beyond the gap, which wasn't calculated.", "The remaining notes are on the crystal's structure and ground state.", "The crystal lies 27 meV per atom above another structure of this formula, one from the Materials Project in space group C2/c.", "Without spin–orbit coupling, a wide gap in r²SCAN of an oxide of Bi is typically within about 10% of the measured edge of absorption."]}, "run_times": {"this_property": ["r²SCAN+SOC single point with band energies, 6 runs (7 atoms, 80 k-points): from 8 s (bands at 33 k-points) to 22 s (bands at 124 k-points) on 16 vCPUs (AMD EPYC), summing to 77 s.", "r²SCAN+SOC single point with band energies (7 atoms, 80 k-points, bands at 6 k-points): 9 s on 4 vCPUs (AMD EPYC).", "Gaussian-process model of a hybrid's correction to the bands, 3 runs: 1 to 2 s each on 4 vCPUs (AMD EPYC), summing to 4 s.", "HSE06+SOC single point with band energies, 2 runs (7 atoms, 48 k-points, light settings): 43 s (bands at 20 k-points) and 49 s (bands at 27 k-points) on 16 vCPUs (AMD EPYC).", "BoltzTraP2, band interpolation and Boltzmann transport (7 atoms, 4 bands, 359 irreducible k-points): 10 s on 4 vCPUs (AMD EPYC).", "BoltzTraP2, band interpolation and search for valleys (7 atoms, 4 bands, 359 irreducible k-points): 8 s on 4 vCPUs (AMD EPYC).", "Together these used 47 vCPU-minutes."]}}